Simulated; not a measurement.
{"formula": "V2Cr2C3", "space_group": "C2/m", "property": "orbital make-up of the electronic states", "method": {"name": "r²SCAN, with Löwdin's projections of the states", "program": "our DFT code", "known_error": "In our tests on 61 crystals, our DFT code and VASP agreed within 0.05 eV on a centre and 1 point on a share nine times in ten, but another choice of orbitals often changes a share by 10 to 60% of itself, and typically moves a centre by 0.1 eV, or by 0.3 for an early metal's d and 0.7 for a metal's p."}, "notes": ["Our DFT code projects the states on free atoms' orbitals, made orthogonal by Löwdin's method, and our own script averages over energy, so counts and shares are approximate.", "A shell's centre is the mean energy of the middle 80% of its filled states, over all its element's atoms, and its marks are the means around their 10% and 90% points. Its count includes its share of the bonds, so a formally empty shell has one too.", "Energies are from the Fermi level, and states are counted down to −17 eV. A shell may have gaps between its marks, so its centre is a mean and needn't be a level. Weight in a distant band can pull a mark far out, and the centre too.", "Densities of states are of both spins, and are converged to about 5%, except beside narrow peaks and in dips. Those at the Fermi level are averaged over about 0.1 eV, so beside a steep edge they take in its tail.", "The rest of the states lies in shells that aren't named, such as most elements' outer s, or in no orbital, as between the atoms. Most metals' empty p shells aren't projected on, so their neighbours' counts and shares take in part of that weight.", "The remaining notes are on the crystal's structure and ground state.", "r²SCAN puts the magnetic metals Cr, Fe and Co too low in energy beside many of their compounds, so one that has been made can seem unstable, most of all where that element is among its competing phases.", "r²SCAN can give a metal moments that are too large, or that the real one lacks, and can choose the wrong order."], "values": {"filled_shells": {"V 3d": {"electrons_per_atom": 3.8, "centre_eV": -3.41, "lower_mark_eV": -8.0, "upper_mark_eV": -0.6}, "Cr 3d": {"electrons_per_atom": 5.0, "centre_eV": -2.83, "lower_mark_eV": -7.0, "upper_mark_eV": -0.5}, "C 2p": {"electrons_per_atom": 3.3, "centre_eV": -4.81, "lower_mark_eV": -6.6, "upper_mark_eV": -2.9}}, "states_at_the_fermi_level_per_eV_per_atom": 0.64, "mean_states_per_eV_per_atom_in_ranges_from_the_fermi_level": {"−1.5 to 0 eV": 0.5, "−0.3 to 0 eV": 0.52, "0 to 0.3 eV": 0.71, "0 to 1.5 eV": 0.81}, "shares_at_the_fermi_level_percent": {"V 3d": 48, "Cr 3d": 45, "C 2p": 5, "the rest": 2}, "states_at_the_fermi_level_per_eV_per_atom_of_its_element": {"V 3d": 1.07, "Cr 3d": 0.99, "C 2p": 0.075}}, "structure": {"cell": {"a": 9.63, "b": 2.913, "c": 5.001, "beta": 101.41}, "sites": [["V", "4i", 0.3754, 0, 0.1123], ["Cr", "4i", 0.1389, 0, 0.3634], ["C", "2a", 0, 0, 0], ["C", "4i", 0.2479, 0, 0.7474]], "relaxed_in": "r²SCAN", "starting_structure": "a calculated one from the Alexandria database"}, "ground_state": {"method": "r²SCAN", "program": "our DFT code", "energy_above_hull_meV_per_atom": 37, "magnetic_order": "antiferromagnetic"}, "notes_on_the_results": {"notes": ["Within 1.5 eV of the Fermi level the density of states, per eV and atom and averaged over about 0.1 eV, is highest (1.05) at +1.15 eV. Within 1.5 eV of the Fermi level it is lowest (0.38) at −1.20 eV."]}, "run_times": {"this_property": ["Our DFT code, r²SCAN single point with density of states (7 atoms, 1,183 k-points, 7,406-point k-mesh for the density of states, spin-polarised): 1.9 min on 16 vCPUs (AMD EPYC)."]}}